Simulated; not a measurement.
{"formula": "Rb2KCrH6", "space_group": "Fm-3m", "property": "magnetic ordering temperature, exchange couplings and magnons", "method": {"name": "r²SCAN fit to collinear orders' energies, with a classical Monte Carlo", "program": "The DFT code and UppASD 6.0.2", "known_error": "On insulators in our tests, it came within a quarter of the measured ordering temperature for 8 of 17, and was mostly too high."}, "notes": ["The couplings are from the energies of collinear orders, with the relaxed crystal held. 10 runs were made, in cells of up to 40 atoms. The k-meshes have 16 to 36 points.", "The Curie–Weiss temperature is much rougher than an ordering temperature, and can have the wrong sign where couplings compete.", "A coupling's neighbours are the number of such pairs that an atom of its first site has, on average.", "With the same couplings, quantum spins S would have mean-field and Curie–Weiss temperatures (S + 1)/S times as large as these classical ones.", "For Cr, Mn, Fe and Ni, r²SCAN's couplings are about 1.2 to 2.2 times too strong (judging by Alaei et al., arXiv:2504.15764). Classical spins order too low, which partly hides that in the temperature.", "The remaining notes are on the crystal's structure and ground state.", "r²SCAN can choose the wrong magnetic order, or give one to a crystal that really has none."], "caution": "Some of these results are doubtful; see the notes after them.", "structure": {"cell": {"a": 8.662}, "sites": [["Rb", "8c", 0.25, 0.25, 0.25], ["K", "4a", 0, 0, 0], ["Cr", "4b", 0.5, 0.5, 0.5], ["H", "24e", 0.2981, 0, 0]], "relaxed_in": "r²SCAN", "starting_structure": "a calculated one from the Alexandria database"}, "values": {"neel_temperature_K": 0.71, "mean_field_temperature_K": 1.8, "curie_weiss_temperature_K": -7.5, "model_keeps_the_order": true, "magnon_bandwidth_meV": 0.8, "mean_spins_with_what_they_induce_μB": {"Cr": 3.0}, "chief_couplings": [{"pair": "Cr–Cr", "distance_Å": 6.12, "neighbours": 12, "spins": "half opposed", "J_meV": -0.12}, {"pair": "Cr–Cr", "distance_Å": 8.66, "neighbours": 6, "spins": "opposed", "J_meV": -0.08}]}, "ground_state": {"method": "r²SCAN", "program": "dft", "energy_above_hull_meV_per_atom": 0, "magnetic_order": "antiferromagnetic"}, "notes_on_the_results": {"notes": ["They are fitted to E = −Σ J e·e over pairs of unit vectors, so a positive J favours parallel spins. There are 2 couplings, out to 8.7 Å, which take in those of longer bonds. The fit misses the energies by 0.00 meV per spin, where those energies span 1.2 meV per spin.", "All of one atom's couplings add up to: Cr +0.46 meV. In such a sum each counts as positive where it favours this order. In the model, parallel spins lie 1.2 meV per spin above this order, with the structure held.", "In the model this order is stable against every small turn, so no spiral, canting or other order lies lower.", "The order's stiffness depends on distant couplings, which stand in for all longer ones, so the Monte Carlo's figure is rough. Couplings that oppose this order cancel 62% of those that favour it. The Monte Carlo's figure is sensitive to errors in that share.", "The magnons are from linear spin-wave theory without anisotropy, and long waves travel at 0.60 km/s in the fastest direction and 0.17 in the slowest. But the long waves depend too much on distant couplings for that to be given as a value.", "The remaining notes are on the crystal's structure and ground state.", "Without a U, the gap in r²SCAN of a compound with moments on an open d shell can be several times too narrow."]}, "run_times": {"this_property": ["r²SCAN single point, 6 runs (spin-polarised): from 12 s (20 atoms, 32 k-points) to 38 s (40 atoms, 16 k-points) on 4 vCPUs (Intel Xeon), summing to 2.0 min.", "r²SCAN single point, 4 runs (40 atoms, spin-polarised): from 5 s (16 k-points) to 12 s (18 k-points) on 16 vCPUs, summing to 27 s.", "UppASD, classical Heisenberg Monte Carlo temperature scan with the model's ground state and spin waves (2 spins and 18 couplings per cell, supercells of some thousands of spins): 29 s on 16 vCPUs (AMD EPYC).", "Together these used 23 vCPU-minutes."]}}